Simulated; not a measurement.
{"formula": "Ag2BeGeS4", "space_group": "I-4", "property": "point defect", "of": {"defect": "interstitial H"}, "method": {"name": "r²SCAN supercell at one k-point, searched from several starting structures in PBEsol, corrected for its size, and set against HSE06's band edges", "program": "VASP 6.6.1, with our DFT code for the band edges and the permittivity, and pydefect 0.10.1 for the correction", "known_error": "Hydrogen's levels were 0.07 eV from measured ones on average in eight semiconductors; formation energies were 0.5 eV off for Schottky and Frenkel pairs, nearly all in halides, and a like calculation of neutral oxygen vacancies was 0.8 eV off."}, "notes": ["Charges from +1 to −1 were calculated, in a supercell of 48 atoms whose images lie 10.2 Å apart. There, at one mean-value k-point, away from Γ, VASP relaxed eleven defect structures with PBEsol, and then, with r²SCAN, the best at each charge that the defect held. A relaxation stops, often at its first step in the second functional, once it is predicted to gain under 4 meV more in the first or 8 meV in the second, and that gain is counted. One that runs out of steps may have up to 50 meV left. The size correction (after Kumagai and Oba) uses a static permittivity of 8.9 to 9.1 by axis.", "H₂ is taken as no richer than at 1000 K and 1 bar, and all else is at 0 K. Steam and hydrogen's other gaseous compounds are counted only as solids at 0 K, so in a crystal that hydrogen reduces easily the true formation energy is higher.", "Only its likeliest places were calculated, so a lower one may have been missed. Only the nearest neighbours are listed, so longer bonds may be left out. HSE06 often makes so wide a gap too narrow, by a few tenths of an eV or, in the widest, by over 2 eV, so levels may lie further from one edge or both than is given, and one just inside the true gap may be missed. The edges' error also passes into the formation energies of charged states, and of those with a shallow or localised carrier.", "The remaining notes are on the crystal's structure and ground state.", "r²SCAN puts Cu's and Ag's filled d levels too high, so such a compound's gap is typically 0.6 to 1.1 eV too narrow, and can close."], "caution": "Some of these results are doubtful; see the notes after them.", "structure": {"cell": {"a": 5.67, "c": 9.837}, "sites": [["Ag", "2a", 0, 0, 0], ["Ag", "2c", 0, 0.5, 0.25], ["Be", "2b", 0, 0, 0.5], ["Ge", "2d", 0, 0.5, 0.75], ["S", "8g", 0.194, 0.2426, 0.6193]], "relaxed_in": "r²SCAN", "starting_structure": "a calculated one, made by putting other elements into a structure from the Materials Project or the Crystallography Open Database and relaxing it with the learned potential PET-OMat"}, "values": {"host_band_gap_eV": 2.66, "stable_charges": [1, -1], "transition_levels": [{"charges": "+1/-1", "above_valence_band_eV": 1.77, "below_conduction_band_eV": 0.89}], "formation_energy_with_fermi_level_at_valence_band_top_eV": {"+1": 0.28, "-1": 3.82}, "formation_energy_with_fermi_level_in_mid_gap_eV": 1.61, "growth_for_these_energies": {"favours_the_defect": "most", "chemical_potentials_from_elements_at_0_K_eV": {"H": -0.71}, "in_equilibrium_with": ["H₂ gas at 1000 K and 1 bar"]}}, "ground_state": {"method": "r²SCAN", "program": "our DFT code", "energy_above_hull_meV_per_atom": 0, "magnetic_order": "none"}, "notes_on_the_results": {"notes": ["Aligned by the mean electrostatic potential, HSE06's valence-band top lies 0.50 eV below r²SCAN's, and its conduction-band bottom 0.20 eV above r²SCAN's, whose gap is 1.96 eV with the supercell's settings. Unless it is said below, a deep level stays put while those edges move, so its depth changes by that edge's shift.", "The level (+1/−1) takes more than one electron at once (negative U), and there the charge 0 lies 0.17 eV higher with its electron self-trapped (and its self-interaction taken out).", "At a charge of +1, it has 1 S at 1.38 Å, and one Ag atom has moved 0.7 Å away from it. At a charge of −1, it has 1 Ge at 1.55 Å.", "The following capture's numbers are only for information, and aren't settled, since one of its two states is never stable. At a charge of 0 the defect can capture a hole from the valence-band top, which frees 1.94 eV. The atoms then move, by 4.2 amu^½ Å in mass-weighted distance, and give 0.63 eV to phonons, so the emission peaks at 1.31 eV. Of that relaxation, 0.07 eV is the correction for the cell's size, mostly for the ions' polarisation beyond it. The motion and its forces are only those within the cell. By the forces that set off that motion, the phonons' mean energy is 36 meV, and so the Huang–Rhys factor is 17. That makes the band 0.36 eV wide at half its height in the cold, and 0.46 eV at 300 K. The two states' parabolas cross 0.68 eV up, which is the classical barrier to capture without light. Any error in HSE06's gap passes into these energies. This capture is at the level (+1/0), 1.94 eV above the valence-band top and 0.72 eV below the conduction-band bottom. That isn't among the levels above, since the state at a charge of 0 misses being stable by 0.17 eV where it comes nearest. In that state the electron traps itself. 27% of its orbital is on one Ge, with 48% in all on four S nearby. The Ge's 4 bonds to S, of 2.21 to 2.36 Å, lengthen by between 0.10 and 0.23 Å.", "With the Fermi level at the valence-band top, the formation energy is 2.22 eV at a charge of 0. By these runs that charge is never stable."]}, "run_times": {"this_property": ["Our DFT code, r²SCAN single point (8 atoms, 4×4×4 k-mesh): 5 s on 4 vCPUs (AMD EPYC).", "Our DFT code, HSE06 single point with band energies (8 atoms, 4×4×4 k-mesh, bands at 2 k-points): 28 s on 16 vCPUs (AMD EPYC).", "Our DFT code, r²SCAN single point with band energies (8 atoms, 5×5×5 k-mesh, bands at 4 k-points): 7 s on 4 vCPUs (AMD EPYC).", "Our DFT code, r²SCAN DFPT Γ-point phonons, permittivity and Born charges with their ground state (8 atoms, 5×5×5 k-mesh, further k-points of its own for the field's response): 27 s on 16 vCPUs (AMD EPYC).", "pydefect, finite-size charge corrections, 15 runs: 2 to 3 s each on 4 vCPUs (AMD EPYC), summing to 37 s.", "Its runs, timed or not, include those on the perfect crystal, and any on an element, but not those behind its hull of competing phases."]}}